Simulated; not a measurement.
{"formula": "ZnH4C4O4", "space_group": "C2", "property": "electronic permittivity and Born charges", "method": {"name": "HSE06 perturbation theory, with the ions held, on the structure from r²SCAN", "program": "dft", "known_error": "In our tests of HSE06 on 19 crystals without moments, the electronic permittivity was typically 2% from the measured one, and at worst 35% too low, but no tested crystal was molecular or hydrogen-bonded."}, "notes": ["The indices and the reflectance, at normal incidence, hold well below the gap and above the vibrations, and the polarisability is by Clausius and Mossotti's relation. A single permittivity is a mean over directions, and the single index and the reflectance follow from the mean electronic permittivity. The principal indices are listed lowest first, and the birefringence is their spread.", "Tensors have x along a and y in the plane of a and b, and a Born tensor is that of the atom at its site's listed position, with a row for each direction of the field. An element's sites are numbered in the structure's order.", "The structure's stability wasn't tested in HSE06.", "The remaining notes are on the crystal's structure and ground state.", "The gap in r²SCAN is typically 20 to 30% too narrow, by our tests."], "structure": {"cell": {"a": 7.554, "b": 6.092, "c": 6.262, "beta": 108.68}, "sites": [["Zn", "2a", 0, 0, 0], ["H", "4c", 0.1202, 0.3458, 0.683], ["H", "4c", 0.2057, 0.5069, 0.5085], ["C", "4c", 0.0963, 0.4992, 0.5873], ["C", "4c", 0.1301, 0.681, 0.759], ["O", "4c", 0.0042, 0.808, 0.2503], ["O", "4c", 0.2116, 0.2015, 0.0916]], "relaxed_in": "r²SCAN", "starting_structure": "a measured one from the Crystallography Open Database"}, "values": {"electronic_permittivity": 2.38, "refractive_index": 1.54, "principal_refractive_indices": [1.488, 1.52, 1.615], "birefringence": 0.127, "reflectance_below_the_gap": 0.045, "electronic_polarisability_Å3_per_formula_unit": 10.3, "electronic_permittivity_tensor": [[2.47, 0, 0.19], [0, 2.31, 0], [0.19, 0, 2.35]], "born_charges_e": [{"site": "Zn", "mean": 2.19, "tensor": [[2.4, 0, -0.11], [0, 2.22, 0], [0.25, 0, 1.94]]}, {"site": "H1", "mean": 0.06, "tensor": [[0.15, 0.01, -0.03], [-0.04, 0.01, 0], [-0.05, 0.02, 0.02]]}, {"site": "H2", "mean": 0.06, "tensor": [[-0.01, -0.09, 0.06], [-0.05, 0.15, -0.08], [0, -0.04, 0.04]]}, {"site": "C1", "mean": -0.08, "tensor": [[0.01, 0.06, 0], [0.12, -0.21, -0.11], [0.12, -0.24, -0.03]]}, {"site": "C2", "mean": 1.7, "tensor": [[2.33, -0.59, 1.06], [-1.0, 1.27, 0.09], [0.6, 0.59, 1.48]]}, {"site": "O1", "mean": -1.41, "tensor": [[-1.8, -1.0, 0.04], [-0.86, -1.41, 0.26], [-0.1, 0.26, -1.01]]}, {"site": "O2", "mean": -1.42, "tensor": [[-1.88, -0.08, -1.07], [-0.52, -0.92, -0.19], [-0.7, 0.19, -1.47]]}]}, "ground_state": {"method": "r²SCAN", "program": "dft", "energy_above_hull_meV_per_atom": 102, "magnetic_order": "none"}, "run_times": {"this_property": ["HSE06 single point (13 atoms, 18 k-points): 13 s on 16 vCPUs (Intel Xeon).", "HSE06 DFPT permittivity and Born charges with their ground state (13 atoms, 18 k-points, further k-points of its own for the field's response): 27 s on 16 vCPUs (Intel Xeon).", "Together these used 11 vCPU-minutes."]}}